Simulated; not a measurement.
{"formula": "CsCO2N6", "space_group": "P2_1/c", "property": "surface energy and band edges", "of": {"face": "(0 1 0)", "termination": "O, with CsN at 0.28 Å beneath it as cut"}, "method": {"name": "r²SCAN on a slab, with HSE06 for the band edges that are marked so", "program": "dft", "known_error": "In our tests on ten faces, ionisation energies were on average 0.4 eV off in HSE06 and 0.8 in r²SCAN, and up to 1.1 and 1.7 too low (MgO), and seven faces' affinities 0.3 and 0.4 eV off on average, and up to 0.9 and 1.2; the surface energy is untested."}, "notes": ["The cut breaks 4.0 Cs–N (3.31 Å) and 4.0 Cs–O (3.18 Å) bonds per nm², for the two new faces together.", "The slab is bare and stoichiometric. A learned potential (PET-OMat) chose its cut and starting positions, from which r²SCAN relaxed it, with its middle held. A reconstruction may have been missed.", "The remaining notes are on the crystal's structure and ground state.", "The gap in r²SCAN is typically 20 to 30% too narrow, by our tests."], "caution": "Some of these results are doubtful; see the notes after them.", "values": {"surface_energy_J_per_m2": 0.091, "ionisation_energy_eV": 6.44, "electron_affinity_eV": 2.97, "ionisation_energy_hse06_eV": 7.07, "electron_affinity_hse06_eV": 2.57, "gap_at_face_eV": 3.46, "tensile_surface_stress_averaged_over_directions_N_per_m": 0.1, "outer_atoms_move_out_from_slab_middle_A": {"O": 0.05}}, "structure": {"cell": {"a": 5.666, "b": 12.574, "c": 8.842, "beta": 92.12}, "sites": [["Cs", "4e", 0.2102, 0.1472, 0.0693], ["C", "4e", 0.4121, 0.5356, 0.0273], ["O", "4e", 0.3018, 0.607, 0.5653], ["O", "4e", 0.4869, 0.1666, 0.7416], ["N", "4e", 0.1071, 0.6411, 0.0308], ["N", "4e", 0.1776, 0.5706, 0.7892], ["N", "4e", 0.1979, 0.631, 0.1666], ["N", "4e", 0.2396, 0.5821, 0.9403], ["N", "4e", 0.3388, 0.6178, 0.7049], ["N", "4e", 0.3875, 0.5668, 0.169]], "relaxed_in": "r²SCAN", "starting_structure": "a measured one from the Crystallography Open Database", "slab": {"atoms": 80, "thickness_A": 25.1, "surface_cell": {"a": 5.67, "b": 8.84, "gamma": 92.1}}}, "ground_state": {"method": "r²SCAN", "program": "dft", "energy_above_hull_meV_per_atom": 679, "magnetic_order": "none"}, "notes_on_the_results": {"notes": ["The face is weakly bound and r²SCAN lacks long-range dispersion forces, so its surface energy may be too low."]}, "run_times": {"this_property": ["The learned potential PET-OMat, first guess at the structure, which DFT may not use (40 atoms): 14 s on 4 vCPUs (Intel Xeon).", "The learned potential PET-OMat, screening and relaxations of candidate slabs, 4 runs: from 9 s (at most 128 atoms) to 24 min (at most 128 atoms, 14 faces) on 16 vCPUs, summing to 34 min.", "r²SCAN relaxation in a fixed cell, 5 runs (cell with vacuum): from 20 s (40 atoms, 6 k-points, 8 steps) to 7.1 min (120 atoms, 4 k-points, 45 steps) on 16 vCPUs (AMD EPYC), summing to 19 min.", "r²SCAN single point, 7 runs: from 10 s (40 atoms, 24 k-points) to 3.1 min (120 atoms, 24 k-points, cell with vacuum) on 16 vCPUs (AMD EPYC), summing to 6.8 min.", "r²SCAN single point (40 atoms, 6 k-points, cell with vacuum): 28 s on 4 vCPUs (AMD EPYC).", "r²SCAN single point with band energies (80 atoms, 12 k-points, bands at 29 k-points, cell with vacuum): 77 s on 16 vCPUs (AMD EPYC).", "r²SCAN single point with band energies, 2 runs (40 atoms, 12 k-points, bands at 1 k-point): 43 to 47 s each on 4 vCPUs (Intel Xeon).", "HSE06 single point with band energies (40 atoms, 12 k-points, bands at 2 k-points): 28 s on 32 vCPUs (AMD EPYC).", "HSE06 single point (40 atoms, 6 k-points, cell with vacuum): 57 s on 16 vCPUs (AMD EPYC).", "Together these used 17 vCPU-hours.", "These runs were for 3 cuts of its faces together."]}}